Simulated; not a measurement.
{"formula": "MgTa2O6", "space_group": "P4_2/mnm", "property": "relaxed structure and ground state", "method": {"name": "revPBE+D3", "program": "dft", "in_general": "The crystal is relaxed with density functional theory in a plane-wave PAW code, using revPBE+D3, with spin. That is revPBE, a GGA functional, with the D3(BJ) correction for dispersion forces. DFT starts from a learned potential's guess (PET-MAD or PET-OMat) where that lies near the starting structure, and from the starting structure too where the guess goes far. A few collinear magnetic orders are tried wherever a moment survives, and the relaxation keeps the starting symmetry unless such an order lowers it. All this is at 0 K, for perfectly ordered crystals, without zero-point energy, spin–orbit coupling or a Hubbard U."}, "structure": {"cell": {"a": 4.741, "c": 9.217}, "sites": [["Mg", "2a", 0, 0, 0], ["Ta", "4e", 0, 0, 0.3323], ["O", "4f", 0.3098, 0.3098, 0], ["O", "8j", 0.2976, 0.2976, 0.3247]], "relaxed_in": "revPBE+D3", "starting_structure": "a measured one from the Crystallography Open Database", "before_relaxation": {"space_group": "P4_2/mnm", "cell": {"a": 4.719, "c": 9.2}, "sites": [["Mg", "2a", 0, 0, 0], ["Ta", "4e", 0, 0, 0.3319], ["O", "4f", 0.308, 0.308, 0], ["O", "8j", 0.297, 0.297, 0.323]]}}, "values": {"volume_Å3_per_atom": 11.51, "density_g_per_cm3": 7.73, "formation_energy_eV_per_atom": -2.79, "band_gap_eV": 3.0, "least_direct_gap_eV": 3.05, "magnetic_order": "none"}, "measured": ["Measured at an unlisted temperature: a = 4.719 Å and c = 9.200 Å (Journal of Solid State Chemistry 142, 263, 1999; COD 2002433). The relaxed volume is 1.1% larger. In the measured cell, the relaxed fractional coordinates put every atom within 0.02 Å of its measured place."], "notes_on_the_results": {"notes": ["Relaxed MgTa₂O₆: space group P4_2/mnm, 18 atoms in the primitive cell, 11.51 Å³ per atom, 7.73 g/cm³", "Neighbours: Mg has 6 O (2 at 2.08 and 4 at 2.11 Å) [MgO₆ octahedron, angles 80 to 100°]. Ta has 6 O (2 at 1.98 and 4 at 2.00 Å) [TaO₆ octahedron, angles 79 to 97°]. O1 has 2 Ta at 2.00 Å and 1 Mg at 2.08 Å. O2 has 2 Ta at 1.98 and 2.00 Å and 1 Mg at 2.11 Å. The shortest Mg–Ta distance is 3.06 Å and Ta–Ta 3.09 Å.", "Formation energy: −2.790 eV per atom, from hcp Mg (space group P6_3/mmc), bcc Ta (space group Im-3m) and O₂ molecules.", "Magnetism: no moments survive from a start with parallel spins.", "Band gap (revPBE+D3): 3.00 eV, indirect, from Γ to a point near k = (0.22, 0, 0). At their nearest, the two edges' k-points lie 0.30 Å⁻¹ apart. The least direct gap is 3.05 eV, at Γ. Here k is in the reciprocal axes of the conventional cell."]}, "run_times": {"this_calculation": ["revPBE+D3 single point, 2 runs (18 atoms): 10 s (192 k-points) and 11 s (75 k-points, spin-polarised) on 4 vCPUs.", "revPBE+D3 relaxation (18 atoms, 75 k-points, 6 steps): 11 s on 4 vCPUs (AMD EPYC).", "revPBE+D3 single point with band energies, 2 runs (18 atoms, 75 k-points): 7 s (bands at 16 k-points) and 11 s (bands at 59 k-points) on 4 vCPUs.", "s-dftd3, D3 dispersion energies at several volumes (18 atoms): 2 s on 4 vCPUs (Intel Xeon).", "Together these used 3.5 vCPU-minutes."]}}